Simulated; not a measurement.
{"formula": "Y2CoGaC", "space_group": "P4/mmm", "property": "plasma frequency and Fermi velocity", "method": {"name": "r²SCAN", "program": "The DFT code and BoltzTraP2 26.3.1", "known_error": "In our tests on 28 metals, its plasma frequencies missed the measured ones by 13% in the median and were mostly too high, most of all in the magnets Fe and FeSn, at 1.7 and 2.6 times the measured."}, "notes": ["BoltzTraP2 interpolated the bands from 275 irreducible k-points. The sums over the Fermi surface are at 300 K, without spin–orbit coupling. The plasma frequency is Drude's, unscreened. All electrons are taken to have one mean free path λ, which isn't calculated. Correlations that make electrons heavier are left out.", "These are the figures of the magnetic order that is given, and can change much with that order.", "The remaining notes are on the crystal's structure and ground state.", "r²SCAN puts the magnetic metals Cr, Fe and Co too low in energy beside many of their compounds, so one that has been made can seem unstable, most of all where that element is among its competing phases.", "r²SCAN can give a metal moments that are too large, or that the real one lacks, and can choose the wrong order."], "structure": {"cell": {"a": 5.011, "c": 3.652}, "sites": [["Y", "2e", 0, 0.5, 0.5], ["Co", "1a", 0, 0, 0], ["Ga", "1c", 0.5, 0.5, 0], ["C", "1b", 0, 0, 0.5]], "relaxed_in": "r²SCAN", "starting_structure": "a calculated one from the Alexandria database"}, "values": {"plasma_frequency_eV": 2.81, "rms_fermi_velocity_1e5_m_per_s": 3.24, "resistivity_times_mean_free_path_1e-16_ohm_m2": 22.3, "lowest_plasma_frequency_eV": 2.52, "highest_plasma_frequency_eV": 2.95, "resistivity_times_mean_free_path_along_best_axis_1e-16_ohm_m2": 20.1, "resistivity_times_mean_free_path_along_worst_axis_1e-16_ohm_m2": 28.7}, "ground_state": {"method": "r²SCAN", "program": "dft", "energy_above_hull_meV_per_atom": 60, "magnetic_order": "antiferromagnetic"}, "notes_on_the_results": {"notes": ["The plasma frequency is 2.95 eV in the ab plane and 2.52 along c, with a root mean square of 2.81. On their own k-mesh, these sums have 0.53 states per eV and atom at the Fermi level.", "The resistivity times λ is 20.1 × 10⁻¹⁶ Ω m² in the ab plane and 28.7 along c, with a harmonic mean of 22.3."]}, "run_times": {"this_property": ["r²SCAN single point with band energies, 5 runs (10 atoms, 512 k-points, spin-polarised): from 15 s (bands at 50 k-points) to 31 s (bands at 320 k-points) on 16 vCPUs (AMD EPYC), summing to 1.8 min.", "BoltzTraP2, band interpolation and Boltzmann transport, 3 runs (10 atoms, 12 bands): from 4 s (50 irreducible k-points) to 6 s (126 irreducible k-points) on 4 vCPUs (AMD EPYC), summing to 15 s.", "Together these used 29 vCPU-minutes."]}}